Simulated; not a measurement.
{"formula": "Li3Sn2", "space_group": "P2_1/m", "property": "Mössbauer parameters", "of": {"nucleus": "119Sn"}, "method": {"name": "r²SCAN", "program": "dft", "known_error": "In our tests its isomer shifts missed 27 measured ones by 0.12 mm/s on average, and its splittings were typically a quarter off, and too large for tin(II)."}, "notes": ["The parameters are for atoms at rest. Velocities are for the γ ray of 23.87 keV. The splitting has the sign of eQVzz, for the excited level's tabulated quadrupole moment Q of −132 mb (Stone, IAEA, INDC(NDS)-0833, 2021). A site's number counts its element's sites in the structure's order.", "The isomer shift is against CaSnO₃ or SnO₂, from the density at the nucleus by a straight line that is fitted to the measured shifts of 27 sites. How well it ranks similar crystals hasn't been tested.", "Spin–orbit coupling is left out, which can move the gradients at and beside Sn. In our tests it moved some heavy elements' by next to nothing, and Bi's in Bi₂Se₃ by over half."], "structure": {"cell": {"a": 4.443, "b": 4.311, "c": 10.602, "beta": 102.02}, "sites": [["Li", "2e", 0.0452, 0.25, 0.0909], ["Li", "2e", 0.6516, 0.25, 0.305], ["Li", "2e", 0.8537, 0.25, 0.7052], ["Sn", "2e", 0.2411, 0.25, 0.4841], ["Sn", "2e", 0.4515, 0.25, 0.9024]], "relaxed_in": "r²SCAN", "starting_structure": "a calculated one from the Open Quantum Materials Database"}, "values": {"sites": {"Sn1": {"isomer_shift_mm_per_s": 2.22, "quadrupole_splitting_mm_per_s": 1.19, "Vzz_1e21_V_per_m2": -14.3, "asymmetry": 0.11, "Vzz_axis": "at 50° to its shortest bond (to Li)"}, "Sn2": {"isomer_shift_mm_per_s": 2.08, "quadrupole_splitting_mm_per_s": 0.67, "Vzz_1e21_V_per_m2": -7.52, "asymmetry": 0.66, "Vzz_axis": "along a"}}, "mean_isomer_shift_mm_per_s": 2.15}, "ground_state": {"method": "r²SCAN", "program": "dft", "energy_above_hull_meV_per_atom": 10, "magnetic_order": "none"}, "notes_on_the_results": {"notes": ["By Löwdin's projections, Sn1's valence shell holds 1.55 s and 3.18 p electrons, of which the p orbital along the axis of Vzz holds 1.34 electrons, and the two across it 0.92 each on average; Sn2's valence shell holds 1.54 s and 3.35 p electrons, of which the p orbital along the axis of Vzz holds 1.31 electrons, and the two across it 1.02 each on average. These counts move charge from anions to cations, so they compare only between sites with like neighbours, and to about 0.03 electron. In our tests such counts followed large changes of a gradient, but not always those of about 10%. In a few test crystals an s electron was worth about +3.6 mm/s of shift, and a p electron −0.4.", "The remaining notes are on the crystal's structure and ground state.", "The crystal's structure is within 0.1 Å of space group Cmcm."]}, "run_times": {"this_property": ["r²SCAN single point with electric field gradients, 2 runs (10 atoms): 7 s (968 k-points) and 14 s (2,160 k-points) on 16 vCPUs (AMD EPYC).", "r²SCAN single point (10 atoms, 480 k-points): 7 s on 16 vCPUs (AMD EPYC).", "Together these used 7.5 vCPU-minutes."]}}